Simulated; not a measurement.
{"title": "an adsorbed PdF taking F from the terrace, and leaving as PdF₂, on Pd(111) with 4 F on the cell's terrace", "sort": "a metal adatom's uptake of a ligand, and its desorption", "process": "chemical etching, by neutral molecules or atoms in a vacuum, with no ions, light or solvent", "equation": "*PdF + *F → PdF₂(g)", "notation": "A star marks an atom or group that is bound to the metal, and (g) one molecule in the gas. The adatom is written with every ligand that touches it, whether or not that also touches the terrace.", "surface": "Pd(111), with one Pd adatom as *PdF, and 4 further F on the terrace in each cell (3.8 per nm²). A learned potential relaxed 240 arrangements, and DFT 3 of the lowest that have just those ligands on the adatom, a further F near it and a whole terrace. The lowest that kept those ligands and the terrace in DFT is used, and another form may be lower.", "series": [{"series": "A metal's adatom takes a ligand from the terrace and desorbs (the element that it takes: F; the atoms of that element that it already has: 1; its other ligands, which are O atoms: 0; the atoms of that element on the cell's terrace: 4)", "what_changes": "the metal and its face", "here": "Pd on Pd(111)"}, {"series": "A metal's adatom takes a ligand from the terrace and desorbs (the metal and its face: Pd on Pd(111); the atoms of that element that it already has: 1; its other ligands, which are O atoms: 0; the atoms of that element on the cell's terrace: 4)", "what_changes": "the element that it takes", "here": "F"}, {"series": "A metal's adatom takes a ligand from the terrace and desorbs (the metal and its face: Pd on Pd(111); the element that it takes: F; the atoms of that element that it already has: 1; its other ligands, which are O atoms: 0)", "what_changes": "the atoms of that element on the cell's terrace", "here": 4}], "method": {"slab": "The slab was cut from the bulk crystal, with 4 atomic layers. The lowest 2 are held at the bulk's places. For this record DFT relaxed all but the 32 held atoms of the slab's 70 (Pd₆₅F₅), in a periodic cell of 11.00 by 11.00 Å at 120° (1.05 nm²) that is 22.5 Å high.", "dft": "Plane-wave PAW DFT, with a cutoff of 570 eV (around which the plane waves fade out), a 3×3 mesh of k-points shifted from Γ by 0.5 and 0.5 of a step, Gaussian smearing of 0.2 eV and a dipole correction. Each gas is one molecule in a box, at the same cutoff. Structures were converged on r²SCAN+rVV10's own forces, to 0.03 eV/Å unless a doubt says otherwise, by our optimiser, in which a learned potential only chooses the next point. Each energy is then a single point with a search for lower electronic states, magnetic ones included. That search keeps the metal's magnetic order.", "search": "Paths were searched with the potential PET-MAD (PET-MAD-S 1.6, learned from r²SCAN without spin), with D3(BJ) added. From 2 choices of reacting atoms it relaxed 379 poses with the bonds half made, tried to climb from 6 of them to saddles, and drove the bonds from 40 other starts, and found 38 paths, repeats included. The choices were of these sorts: with F pulled along the terrace; with F pulled off the terrace. 2 of the lowest paths were then tried in DFT. The record gives the lowest, preferring those without side reactions. Each saddle has a negative curvature in DFT, and was followed down on both sides. A lower path, or another reaction altogether, may exist. Beside those counts, a second search from 47 new starts, with another learned potential, offered DFT no further path.", "zero_point_terms": "They are harmonic, from the vibrations of 8 atoms at and around the reacting bonds, with all the others held."}, "known_errors": ["This sort of step hasn't been checked against measurements. In a related check of 14 measured bonds of H, O, Cl and I atoms to metals, r²SCAN+rVV10 overbound by a mean 12% (28% in the four with a halogen), where RPBE erred by 5%.", "In 25 such steps whose site and path were searched again, from other seeds and harder, the barrier moved by a mean 0.09 eV (16%). It fell by 0.1 to 0.2 eV in four, and rose by 0.1 to 0.5 eV in six. ", "Energies are electronic ones, extrapolated to no smearing, with no zero-point, thermal or entropy terms and no spin–orbit coupling. They hold for this slab and coverage, and the slab's size wasn't varied for this case.", "The adatom stands for one that a step edge, an ion or earlier etching has supplied, and the cost of making it isn't included. Real metals often etch through a thicker reacted layer, or as dimers and trimers, which weren't calculated."], "doubts": ["The leaving molecule has an open shell, for which semilocal DFT without spin–orbit coupling is less sure. That bears only on the energies to the gas.", "Some of these results are doubtful; see the notes after them."], "reacting_bonds": {"mechanism_searched": "The adatom binds one more F, which may also stay bound to the terrace. The path ends at the adsorbed PdF₂, if that has a minimum, and the desorption is then given only as an energy.", "bonds_to_form": ["Pd65–F67"], "bonds_free_to_break_or_stay": ["Pd63–F67", "Pd62–F67"]}, "outcome": "One saddle was found on the path. The step's largest rise is from the path's end to the products apart. The barrier's saddle is that of the approach across the terrace, with the new bond's atoms still 3.0 Å apart. At the path's end the new ligand is on 1 terrace atom.", "values": [{"quantity": "barrier", "definition": "The energy of the saddle less that of the surface before the step.", "eV": {"r²SCAN+rVV10": 0.0, "rev-vdW-DF2": 0.0, "RPBE": -0.01}, "agreement": "The slab's 2 methods with dispersion span 0.00 eV.", "zero_point_term_to_add_eV": {"r²SCAN+rVV10": -0.01}}, {"quantity": "reverse barrier", "definition": "The energy of the saddle less that of the path's end.", "eV": {"r²SCAN+rVV10": 0.77, "rev-vdW-DF2": 0.86, "RPBE": 0.87}, "agreement": "The slab's 2 methods with dispersion span 0.09 eV, or 12% of r²SCAN+rVV10's value.", "zero_point_term_to_add_eV": {"r²SCAN+rVV10": -0.04}}, {"quantity": "largest rise", "definition": "Each method's own largest rise from one state to a later one, between the reactants and the products, among the states that it calculated. In r²SCAN+rVV10 it's from the path's end to the products apart.", "eV": {"r²SCAN+rVV10": 3.34, "rev-vdW-DF2": 2.94, "RPBE": 1.78}, "agreement": "The slab's 2 methods with dispersion span 0.40 eV, or 12% of r²SCAN+rVV10's value.", "zero_point_term_to_add_eV": {"r²SCAN+rVV10": -0.03}}, {"quantity": "reaction energy", "definition": "The energy of the products apart less that of the surface before the step. It's negative where the step releases energy. The surface after is the lowest of 3 relaxed forms.", "eV": {"r²SCAN+rVV10": 2.57, "rev-vdW-DF2": 2.08, "RPBE": 0.91}, "agreement": "The slab's 2 methods with dispersion agree on the sign, and span 0.49 eV, or 19% of r²SCAN+rVV10's value. RPBE, without dispersion, has the same sign as r²SCAN+rVV10.", "zero_point_term_to_add_eV": {"r²SCAN+rVV10": 0.0}}, {"quantity": "reaction energy before anything leaves", "definition": "The energy of the path's end less that of the surface before the step. The path's end may not be the adsorbed product's lowest form.", "eV": {"r²SCAN+rVV10": -0.77, "rev-vdW-DF2": -0.86, "RPBE": -0.88}, "zero_point_term_to_add_eV": {"r²SCAN+rVV10": 0.03}}, {"quantity": "desorption energy of what leaves", "definition": "The energy of the products apart less that of the path's end. It includes the surface's relaxation afterwards, and no barrier to it was searched for. The path's end may not be the adsorbed product's lowest form.", "eV": {"r²SCAN+rVV10": 3.34, "rev-vdW-DF2": 2.94, "RPBE": 1.78}, "agreement": "The slab's 2 methods with dispersion agree on the sign, and span 0.40 eV, or 12% of r²SCAN+rVV10's value. RPBE, without dispersion, has the same sign as r²SCAN+rVV10.", "zero_point_term_to_add_eV": {"r²SCAN+rVV10": -0.03}}, {"quantity": "reaction energy to the lowest adsorbed product found", "definition": "The energy of the lowest adsorbed product of a separate search, to which no path was calculated, less that of the surface before the step. In it the adatom is on 3 terrace atoms, and has F at 1.98 Å (on 1 terrace atom) and F at 1.98 Å (on 1 terrace atom).", "eV": {"r²SCAN+rVV10": -0.92, "rev-vdW-DF2": -0.9, "RPBE": -0.93}}, {"quantity": "desorption energy from the lowest adsorbed product found", "definition": "The energy of the products apart less that of this adsorbed product. No barrier to it was searched for.", "eV": {"r²SCAN+rVV10": 3.49, "rev-vdW-DF2": 2.99, "RPBE": 1.84}, "agreement": "The slab's 2 methods with dispersion agree on the sign, and span 0.50 eV, or 14% of r²SCAN+rVV10's value. RPBE, without dispersion, has the same sign as r²SCAN+rVV10."}], "rate_constants": {"about": "log₁₀ of rates in s⁻¹ over one saddle at one site, by harmonic transition-state theory. Each takes its method's energies, and r²SCAN+rVV10's quantum vibrations of the atoms that the zero-point terms cover, with those under 50 cm⁻¹ raised to that. The spread is that of the methods with dispersion. It isn't the whole error, since tunnelling, other paths, anharmonic motion and the other atoms' entropy are left out. None is given where a barrier is too low for the theory, or from a molecule that the method binds by under 3kT. They haven't been checked against measurements, and aren't rates of growth or etching.", "tables": [{"of": "Backwards from the path's end over the saddle.", "rates": [{"celsius": 25, "log10_per_second": {"r²SCAN+rVV10": 0.2, "rev-vdW-DF2": -1.2, "RPBE": -1.4}, "spread_in_decades": 1.4}, {"celsius": 250, "log10_per_second": {"r²SCAN+rVV10": 5.8, "rev-vdW-DF2": 4.9, "RPBE": 4.8}, "spread_in_decades": 0.9}, {"celsius": 600, "log10_per_second": {"r²SCAN+rVV10": 8.7, "rev-vdW-DF2": 8.2, "RPBE": 8.2}, "spread_in_decades": 0.5}]}]}, "notes": ["In the surface after the step the other adsorbed F atoms are in the lowest arrangement that was relaxed for this record, so the energies to the gas include their rearranging.", "rev-vdW-DF2's values are less sure, since the program warned of the leaving gas (changed orbitals).", "In rev-vdW-DF2 the atoms' moments differ much from r²SCAN+rVV10's in the surface before the step, the saddle, the path's end and the surface after the step.", "In RPBE the atoms' moments differ much from r²SCAN+rVV10's in the surface before the step, the saddle, the path's end and the surface after the step."], "states": {"about": "All of these are r²SCAN+rVV10's, unless a key names another method. An atom's number is its place in the cell, and a bonded neighbour is any atom within about 1.3 times the sum of the covalent radii, which at a saddle can be a mere contact. Energies count from the surface before the step, with any arriving gas far away. An imaginary wavenumber is from DFT's curvature along a direction that the optimiser's model gave, so its size is a lower limit. Atoms' moments are Hirshfeld's. Where a molecule has no bound empty level, its LUMO is a state of its box. A d band's centre is taken from 10 eV below the Fermi level to 5 eV above. The dipole is the whole cell's, and is positive where its positive end is on top.", "in_order": [{"state": "the surface before the step", "is": "a minimum", "energy_eV": 0.0, "lengths_Å": {"Pd65–F67": 3.18, "Pd63–F67": 2.26, "Pd62–F67": 2.29}, "bonded_neighbours_Å": {"Pd62": "F67 2.29, 9 Pd at 2.72 to 2.85", "Pd63": "F67 2.26, 9 Pd at 2.70 to 2.84", "Pd65": "F66 2.07, Pd52 2.54, Pd56 2.55, Pd51 2.82", "F67": "Pd51 2.20, Pd63 2.26, Pd62 2.29"}, "bader_charges_e": {"Pd62": 0.17, "Pd63": 0.17, "Pd65": 0.45, "F67": -0.64}, "moments_muB": {"cell": 29.29, "Pd62": 0.5, "Pd63": 0.49, "Pd65": 0.67, "F67": 0.1}, "work_function_eV": 6.11, "d_band_centres_from_the_fermi_level_eV": {"Pd62": -2.03, "Pd63": -2.04, "Pd65": -1.72}, "cell's_moment_by_method_muB": {"r²SCAN+rVV10": 29.3, "rev-vdW-DF2": 0.0, "RPBE": 3.1}, "dipole_e_Å": -0.48}, {"state": "the path's start", "is": "a minimum", "energy_eV": 0.0, "lengths_Å": {"Pd65–F67": 3.21, "Pd63–F67": 2.26, "Pd62–F67": 2.28}}, {"state": "the saddle", "is": "a saddle", "energy_eV": 0.0, "lengths_Å": {"Pd65–F67": 3.01, "Pd63–F67": 2.26, "Pd62–F67": 2.38}, "angles_deg": {"Pd63–F67–Pd65": 97, "Pd62–F67–Pd65": 140}, "imaginary_wavenumber_per_cm": 57, "bonded_neighbours_Å": {"Pd62": "9 Pd at 2.73 to 2.84", "Pd63": "F67 2.26, 9 Pd at 2.71 to 2.83", "Pd65": "F66 2.07, Pd52 2.54, Pd56 2.56, Pd51 2.81", "F67": "Pd51 2.18, Pd63 2.26"}, "bader_charges_e": {"Pd62": 0.14, "Pd63": 0.17, "Pd65": 0.46, "F67": -0.65}, "moments_muB": {"cell": 29.31, "Pd62": 0.48, "Pd63": 0.5, "Pd65": 0.67, "F67": 0.1}, "work_function_eV": 6.11, "dipole_e_Å": -0.48}, {"state": "the path's end", "is": "a minimum", "energy_eV": -0.77, "lengths_Å": {"Pd65–F67": 1.98, "Pd63–F67": 3.51, "Pd62–F67": 3.76}, "bonded_neighbours_Å": {"Pd62": "9 Pd at 2.71 to 2.77", "Pd63": "9 Pd at 2.71 to 2.76", "Pd65": "F66 1.98, F67 1.98, Pd52 2.57, Pd56 2.59", "F67": "Pd65 1.98, Pd51 2.15"}, "bader_charges_e": {"Pd62": 0.02, "Pd63": 0.03, "Pd65": 0.64, "F67": -0.62}, "moments_muB": {"cell": 28.42, "Pd62": 0.44, "Pd63": 0.43, "Pd65": 0.25, "F67": 0.05}, "work_function_eV": 6.15, "dipole_e_Å": -0.51}, {"state": "the surface after the step", "is": "a minimum", "bonded_neighbours_Å": {"Pd62": "F69 2.23, 9 Pd at 2.68 to 2.85", "Pd63": "F68 2.23, 9 Pd at 2.68 to 2.85"}, "bader_charges_e": {"Pd62": 0.16, "Pd63": 0.16}, "moments_muB": {"cell": 27.81, "Pd62": 0.49, "Pd63": 0.49}, "work_function_eV": 5.96, "cell's_moment_by_method_muB": {"r²SCAN+rVV10": 27.8, "rev-vdW-DF2": 0.0, "RPBE": 0.0}, "dipole_e_Å": -0.4}, {"state": "the leaving gas", "is": "a molecule of PdF₂", "lengths_Å": {"Pd65–F67": 1.87}, "bonded_neighbours_Å": {"Pd65": "F66 1.87, F67 1.87", "F67": "Pd65 1.87"}, "bader_charges_e": {"Pd65": 1.12, "F67": -0.56}, "moments_muB": {"molecule": 2.0, "Pd65": 1.49, "F66": 0.25, "F67": 0.25}, "homo_lumo_gap_eV": {"r²SCAN+rVV10": 0.71}}]}, "structures": {"about": "Positions in Å of the reacting groups and the atoms that hold them, with the vacuum along +z. The minima and saddles are r²SCAN+rVV10's. The slab is periodic in its plane, so two bonded atoms may be printed a cell apart.", "the path's start": "Pd51 2.81 1.66 12.81; Pd52 1.36 3.97 12.65; Pd53 2.76 6.33 12.82; Pd56 4.18 3.99 12.65; Pd62 1.37 -0.81 12.71; Pd63 -0.02 1.60 12.71; Pd65 2.77 3.70 14.75; F66 2.73 5.77 14.90; F67 1.40 0.84 14.29", "the saddle": "Pd51 2.81 1.65 12.78; Pd52 1.35 3.97 12.64; Pd53 2.76 6.33 12.82; Pd56 4.18 3.99 12.66; Pd62 1.37 -0.79 12.72; Pd63 -0.02 1.60 12.71; Pd65 2.73 3.65 14.75; F66 2.73 5.71 14.89; F67 1.43 0.96 14.33", "the path's end": "Pd51 2.74 1.58 12.77; Pd52 1.37 3.96 12.70; Pd53 2.76 6.36 12.76; Pd56 4.15 3.98 12.69; Pd62 1.36 -0.78 12.71; Pd63 0.01 1.58 12.70; Pd65 2.75 3.93 14.87; F66 2.76 5.91 14.86; F67 2.72 1.95 14.89"}, "notes_on_the_results": {"doubts": ["r²SCAN+rVV10 makes this slab magnetic, which is probably an artefact of the functional, and an adsorbate that quenches its moments pays for that."]}, "run_times": ["search for an adatom's site with the learned potential PET-MAD and D3(BJ), 2 runs (70 atoms): 579 to 581 s each on 16 vCPUs (AMD EPYC).", "r²SCAN+rVV10 relaxation, with the learned potential PET-MAD choosing the steps, 10 runs (67 to 70 atoms): 430 to 1,538 s each on 16 vCPUs (AMD EPYC, Intel Xeon, Intel Xeon Platinum 8259CL, Intel Xeon Platinum 8488C).", "r²SCAN+rVV10 single point, with a search for lower electronic states, 13 runs (67 to 70 atoms): 405 to 1,314 s each on 16 vCPUs (AMD EPYC, AMD EPYC 9755, Intel Xeon, Intel Xeon Platinum 8259CL).", "r²SCAN+rVV10 relaxations of a molecule in the DFT code, from several shapes and spins (3 atoms): 2,294 s on 8 vCPUs (Intel Xeon).", "starts for a second search with the learned potential PET-MAD and D3(BJ), 2 runs (70 atoms): 146 to 148 s each on 8 vCPUs (Intel Xeon).", "searches for saddles and their ends with a learned potential, and not DFT, 2 runs (70 atoms): 3 to 5 s each on one shared H100.", "search for the step's paths with the learned potential PET-MAD and D3(BJ), 2 runs (70 atoms): 272 to 1,167 s each on 16 vCPUs (AMD EPYC, Intel Xeon).", "r²SCAN+rVV10 search for saddles and their ends in the DFT code, with the learned potential PET-MAD choosing the steps (70 atoms): 6,194 s on 16 vCPUs (Intel Xeon).", "relaxations with the learned potential PET-MAD and D3(BJ) (67 atoms): 181 s on 8 vCPUs (Intel Xeon).", "r²SCAN+rVV10 relaxation of a molecule in the DFT code, with the learned potential PET-MAD choosing the steps, 2 runs (3 atoms): 427 to 523 s each on 8 vCPUs (Intel Xeon).", "r²SCAN+rVV10 single point of a molecule in the DFT code, with a search for lower electronic states, 2 runs (3 atoms): 70 to 130 s each on 8 vCPUs (AMD EPYC, Intel Xeon).", "rev-vdW-DF2 single point of a molecule in the DFT code, with a search for lower electronic states (3 atoms): 162 s on 8 vCPUs (AMD EPYC 9755).", "RPBE single point of a molecule in the DFT code, with a search for lower electronic states (3 atoms): 70 s on 8 vCPUs (AMD EPYC 9755).", "rev-vdW-DF2 single point, with a search for lower electronic states, 2 runs (70 atoms): 343 to 433 s each on 16 vCPUs (Intel Xeon 6975P-C).", "RPBE single point, with a search for lower electronic states, 2 runs (70 atoms): 651 to 1,287 s each on 16 vCPUs (Intel Xeon 6975P-C, Intel Xeon Platinum 8259CL).", "rev-vdW-DF2 single points on 3 structures in the DFT code, with a search for lower electronic states (70 atoms): 769 s on 16 vCPUs (AMD EPYC).", "RPBE single points on 3 structures in the DFT code, with a search for lower electronic states (70 atoms): 925 s on 16 vCPUs (AMD EPYC).", "r²SCAN+rVV10 force constants by finite differences in the DFT code, 4 runs (67 to 70 atoms): 3,174 to 6,798 s each on 16 vCPUs (AMD EPYC 9755, Intel Xeon, Intel Xeon 6975P-C, Intel Xeon Platinum 8488C).", "r²SCAN+rVV10 force constants by finite differences in the DFT code (3 atoms): 426 s on 8 vCPUs (Intel Xeon 6975P-C)."]}